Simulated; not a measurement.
{"formula": "NbVRh2", "space_group": "P4/mmm", "property": "Bader charges", "method": {"name": "r²SCAN, with Bader's analysis of the density", "program": "our DFT code", "known_error": "In our tests on over 100 crystals, our DFT code's and VASP's mean charges of an element differed by 0.01 e in the median, and by about 0.3 e at most, in perchlorates, where our DFT code's match a calculation with all the electrons."}, "notes": ["A Bader charge is not an oxidation state: in a salt it's usually smaller, and in an alloy it also counts how the atoms share the space.", "Our own script averages the atoms' charges, and gives any maximum of the density on a bond between two like atoms of a non-metal or metalloid to those atoms.", "Electrons between the atoms, as in an electride, count as an atom's unless the density has a maximum there.", "The remaining notes are on the crystal's structure and ground state.", "r²SCAN can give a metal moments that are too large, or that the real one lacks, and can choose the wrong order."], "caution": "The crystal's structure or ground state is in some doubt; see the notes after the results.", "values": {"mean_charges_e": {"Nb": 1.15, "V": 1.0, "Rh": -1.07}, "mean_basin_volumes_Å3": {"Nb": 13.2, "V": 10.4, "Rh": 17.7}}, "structure": {"cell": {"a": 3.973, "c": 3.733}, "sites": [["Nb", "1a", 0, 0, 0], ["V", "1c", 0.5, 0.5, 0], ["Rh", "2e", 0, 0.5, 0.5]], "relaxed_in": "r²SCAN", "starting_structure": "a calculated one from the Alexandria database"}, "ground_state": {"method": "r²SCAN", "program": "our DFT code", "energy_above_hull_meV_per_atom": 23, "magnetic_order": "antiferromagnetic"}, "notes_on_the_results": {"notes": ["The remaining notes are on the crystal's structure and ground state.", "In its magnetic order, a distortion strains the crystal by up to 0.6%, which is averaged out in the structure that is given."]}, "run_times": {"this_property": ["Our DFT code, r²SCAN single point with Bader charges (8 atoms, 800 k-points, spin-polarised): 24 s on 16 vCPUs (Intel Xeon)."]}}